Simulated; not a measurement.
{"formula": "HfZr14Ti", "space_group": "Amm2", "property": "orbital make-up of the electronic states", "method": {"name": "r²SCAN, with Löwdin's projections of the states", "program": "our DFT code", "known_error": "In our tests on 61 crystals, our DFT code and VASP agreed within 0.05 eV on a centre and 1 point on a share nine times in ten, but another choice of orbitals often changes a share by 10 to 60% of itself, and typically moves a centre by 0.1 eV, or by 0.3 for an early metal's d and 0.7 for a metal's p."}, "notes": ["Our DFT code projects the states on free atoms' orbitals, made orthogonal by Löwdin's method, and our own script averages over energy, so counts and shares are approximate.", "A shell's centre is the mean energy of the middle 80% of its filled states, over all its element's atoms, and its marks are the means around their 10% and 90% points. Its count includes its share of the bonds, so a formally empty shell has one too.", "Energies are from the Fermi level, and states are counted down to −17 eV. A shell may have gaps between its marks, so its centre is a mean and needn't be a level. Weight in a distant band can pull a mark far out, and the centre too.", "Densities of states are of both spins, and are converged to about 5%, except beside narrow peaks and in dips. Those at the Fermi level are averaged over about 0.1 eV, so beside a steep edge they take in its tail.", "The rest of the states lies in shells that aren't named, such as most elements' outer s, or in no orbital, as between the atoms. Most metals' empty p shells aren't projected on, so their neighbours' counts and shares take in part of that weight.", "These states are calculated without spin–orbit coupling, which would split Hf 5d.", "The remaining notes are on the crystal's structure and ground state.", "r²SCAN can give a metal moments that are too large, or that the real one lacks, and can choose the wrong order."], "structure": {"cell": {"a": 9.8, "b": 7.643, "c": 9.815}, "sites": [["Hf", "2a", 0, 0, 0], ["Zr", "2b", 0.5, 0, 0.016], ["Zr", "2b", 0.5, 0, 0.5768], ["Zr", "4c", 0.2358, 0, 0.2284], ["Zr", "4c", 0.2617, 0, 0.7883], ["Zr", "4d", 0, 0.2136, 0.7253], ["Zr", "4e", 0.5, 0.2087, 0.2938], ["Zr", "8f", 0.2423, 0.2136, 0.5083], ["Ti", "2a", 0, 0, 0.444]], "relaxed_in": "r²SCAN", "starting_structure": "a calculated one from the Alexandria database"}, "values": {"filled_shells": {"Hf 5d": {"electrons_per_atom": 2.9, "centre_eV": -1.48, "lower_mark_eV": -2.7, "upper_mark_eV": -0.3}, "Zr 4d": {"electrons_per_atom": 3.1, "centre_eV": -1.42, "lower_mark_eV": -2.7, "upper_mark_eV": -0.3}, "Ti 3d": {"electrons_per_atom": 2.8, "centre_eV": -1.13, "lower_mark_eV": -2.4, "upper_mark_eV": -0.3}}, "states_at_the_fermi_level_per_eV_per_atom": 1.13, "mean_states_per_eV_per_atom_in_ranges_from_the_fermi_level": {"−1.5 to 0 eV": 1.24, "−0.3 to 0 eV": 1.11, "0 to 0.3 eV": 1.34, "0 to 1.5 eV": 1.33}, "shares_at_the_fermi_level_percent": {"Zr 4d": 78, "Ti 3d": 6, "Hf 5d": 5, "the rest": 12}, "states_at_the_fermi_level_per_eV_per_atom_of_its_element": {"Hf 5d": 0.89, "Zr 4d": 1.01, "Ti 3d": 1.02}}, "ground_state": {"method": "r²SCAN", "program": "our DFT code", "energy_above_hull_meV_per_atom": 73, "magnetic_order": "ferromagnetic"}, "notes_on_the_results": {"notes": ["Within 1.5 eV of the Fermi level the density of states, per eV and atom and averaged over about 0.1 eV, is highest (1.50) at +0.30 eV. Within 1.5 eV of the Fermi level it is lowest (0.91) at −1.45 eV."]}, "run_times": {"this_property": ["Our DFT code, r²SCAN single point with density of states (16 atoms, 144 k-points, 847-point k-mesh for the density of states, spin-polarised): 4.5 min on 16 vCPUs (AMD EPYC)."]}}